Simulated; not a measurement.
{"formula": "SrCa8Rh2", "space_group": "C2/m", "property": "plasma frequency and Fermi velocity", "method": {"name": "r²SCAN", "program": "The DFT code and BoltzTraP2 26.3.1", "known_error": "In our tests on 28 metals, its plasma frequencies missed the measured ones by 13% in the median and were mostly too high, most of all in the magnets Fe and FeSn, at 1.7 and 2.6 times the measured."}, "notes": ["BoltzTraP2 interpolated the bands from 2922 irreducible k-points. The sums over the Fermi surface are at 300 K, without spin–orbit coupling. The plasma frequency is Drude's, unscreened. All electrons are taken to have one mean free path λ, which isn't calculated. Correlations that make electrons heavier are left out."], "structure": {"cell": {"a": 17.196, "b": 7.296, "c": 6.464, "beta": 95.43}, "sites": [["Sr", "2a", 0, 0, 0], ["Ca", "4i", 0.2176, 0, 0.9013], ["Ca", "4i", 0.4184, 0, 0.1705], ["Ca", "8j", 0.1463, 0.2473, 0.4014], ["Rh", "4i", 0.2718, 0, 0.3287]], "relaxed_in": "r²SCAN", "starting_structure": "a calculated one from the Alexandria database"}, "values": {"plasma_frequency_eV": 2.62, "rms_fermi_velocity_1e5_m_per_s": 3.63, "resistivity_times_mean_free_path_1e-16_ohm_m2": 28.2, "lowest_plasma_frequency_eV": 2.26, "highest_plasma_frequency_eV": 2.84, "resistivity_times_mean_free_path_along_best_axis_1e-16_ohm_m2": 24.9, "resistivity_times_mean_free_path_along_worst_axis_1e-16_ohm_m2": 35.6}, "ground_state": {"method": "r²SCAN", "program": "dft", "energy_above_hull_meV_per_atom": 96, "magnetic_order": "none"}, "notes_on_the_results": {"notes": ["The plasma frequency is 2.84 eV at 8° from [101], 2.73 at 24° from c and 2.26 along b, with a root mean square of 2.62. On their own k-mesh, these sums have 0.73 states per eV and atom at the Fermi level.", "The resistivity times λ is 24.9 × 10⁻¹⁶ Ω m² at 5° from [101], 26.1 at 21° from c and 35.6 along b, with a harmonic mean of 28.2."]}, "run_times": {"this_property": ["r²SCAN single point with band energies, 10 runs (11 atoms, 120 k-points): from 8 s (bands at 57 k-points) to 78 s (bands at 1,113 k-points) on 16 vCPUs, summing to 5.3 min.", "BoltzTraP2, band interpolation and Boltzmann transport, 5 runs (11 atoms): from 4 s (9 bands, 57 irreducible k-points) to 40 s (10 bands, 2,922 irreducible k-points) on 4 vCPUs (AMD EPYC), summing to 58 s.", "Together these used 89 vCPU-minutes."]}}